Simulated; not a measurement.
{"formula": "NaH2As3O9", "space_group": "P-1", "property": "elastic stiffness", "method": {"name": "r²SCAN, from the stresses under strains of about 1% with the atoms relaxed, at 0 K", "program": "dft", "known_error": "In our tests of r²SCAN on semiconductors and insulators without moments, the bulk modulus was typically 6% from the measured one (167 crystals), and the shear modulus 4%, mostly too high (57)."}, "notes": ["The constants are the independent ones, in Voigt's notation, with x along a and y in the plane of a and b.", "The first three moduli are a polycrystal's, as Hill's means of Reuss's and Voigt's bounds, and they give the sound speeds and the Debye temperature. The hydrostatic bulk modulus is a single crystal's, in the limit of zero pressure. The minimum conductivity is Cahill's estimate of what vibrations alone would carry in the same solid fully disordered, at high temperature, and isn't the crystal's.", "An elastically stable crystal can still have unstable vibrations.", "The remaining notes are on the crystal's structure and ground state.", "The gap in r²SCAN is typically 20 to 30% too narrow, by our tests."], "caution": "Some of these results are doubtful; see the notes after them.", "values": {"bulk_modulus_GPa": 42.4, "shear_modulus_GPa": 27.1, "young_modulus_GPa": 67.0, "poisson_ratio": 0.24, "elastically_stable": true, "elastic_constants_GPa": {"C11": 131, "C12": 20.7, "C13": 26.7, "C22": 83.7, "C23": 13.4, "C33": 66.2, "C44": 14.2, "C55": 37.5, "C66": 30.5, "C14": 0.9, "C15": -15.2, "C16": 10.2, "C24": 0.8, "C25": -7.0, "C26": -3.0, "C34": -6.2, "C35": 10.0, "C36": -2.2, "C45": 2.5, "C46": -3.4, "C56": -3.7}, "density_g_per_cm3": 3.75, "hydrostatic_bulk_modulus_GPa": 40.1, "bulk_modulus_bounds_GPa": [40.1, 44.8], "shear_modulus_bounds_GPa": [23.0, 31.1], "universal_anisotropy_index": 1.9, "bulk_over_shear_modulus": 1.57, "young_moduli_along_x_y_z_GPa": [103, 76.8, 49.8], "linear_compressibilities_along_x_y_z_per_TPa": [3.48, 9.05, 12.4], "longitudinal_sound_speed_km_per_s": 4.57, "transverse_sound_speed_km_per_s": 2.69, "mean_sound_speed_km_per_s": 2.98, "debye_temperature_K": 391, "minimum_lattice_thermal_conductivity_W_per_m_K": 1.1}, "structure": {"cell": {"a": 7.203, "b": 7.581, "c": 7.862, "alpha": 110.04, "beta": 107.28, "gamma": 106.3}, "sites": [["Na", "2i", 0.1826, 0.1796, 0.4578], ["H", "2i", 0.1315, 0.8073, 0.8867], ["H", "2i", 0.3748, 0.6368, 0.5765], ["As", "2i", 0.134, 0.6545, 0.333], ["As", "2i", 0.3115, 0.1624, 0.0477], ["As", "2i", 0.3462, 0.5648, 0.0235], ["O", "2i", 0.1029, 0.5567, 0.8543], ["O", "2i", 0.1053, 0.859, 0.4528], ["O", "2i", 0.1058, 0.9234, 0.8722], ["O", "2i", 0.184, 0.3145, 0.0023], ["O", "2i", 0.2219, 0.5352, 0.4688], ["O", "2i", 0.317, 0.7177, 0.2392], ["O", "2i", 0.3945, 0.1985, 0.2799], ["O", "2i", 0.4078, 0.4311, 0.8186], ["O", "2i", 0.4916, 0.8159, 0.0364]], "relaxed_in": "r²SCAN", "starting_structure": "a measured one from the Crystallography Open Database"}, "ground_state": {"method": "r²SCAN", "program": "dft", "energy_above_hull_meV_per_atom": 0, "magnetic_order": "none"}, "notes_on_the_results": {"notes": ["The crystal is so anisotropic that its polycrystal's shear modulus, and what follows from that, is only a rough guide."]}, "run_times": {"this_property": ["r²SCAN relaxation in a fixed cell for the elastic constants, 13 runs (30 atoms, 4×4×4 k-mesh): from 27 s (5 steps) to 53 s (8 steps) on 16 vCPUs (AMD EPYC), summing to 9.6 min."]}}